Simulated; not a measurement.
{"material": "amorphous SiO₂/largely crystalline HfO₂ with an oxide layer of Dy, at 3.6×10¹⁴ cations/cm²", "family": "thinner and thicker dipole layers between amorphous silica and largely crystalline hafnia", "design": {"dopant": "Dy", "codopant": null, "share": 50, "cations": 4}, "added_cations_1e14_per_cm2": {"Dy": 3.63}, "method": "Learned potentials made this structure. NEP89 quenched the two films, and PET-MAD relaxed them, and then, with every mass set to 25 u, melted the middle of the stack at 5000 K, held it at 3200 K for 4.5 ps, cooled it to 1400 K in 9 ps and then to 100 K, and relaxed it. r²SCAN in our DFT code at 500 eV (PAW, Γ point, dipole correction) then relaxed it for up to 12 steps, towards 0.12 eV/Å. Atoms tagged 0 stayed where the potentials put them, and those tagged 2 moved as one body. The undoped stacks' and crystalline oxides' values were calculated beforehand in our DFT code, with the same PAW files. A threshold shift is the vacuum step of a blank, which is the same stack with a layer of HfO₂, less this stack's. The learned potential is poor for open 4f shells, so it melted Y in place of Dy, and only the DFT relaxation tells the two apart. There Dy is trivalent, with its 4f electrons held in the core, so their levels are left out of the gap. The blank's layer has as many cations as this one. What HSE06 adds to the blank is taken from a blank with eight. No cell was tested for whether bonds still join the silica to the hafnia.", "check_against_measurements": "At this dose the method failed its check. With La, Al and Y, mean shifts from the blank were 0.165 V off, where predicting no shift gives 0.166, though the three came out in the measured order. From the stack with no layer, which wasn't the check's zero, they were 0.05 V off. The measured values were interpolated or scaled from other doses, and the other elements and quantities are unchecked at this one. Measured with Dy alone, in other stacks: about −0.25 V from a 1 nm cap, of which an unknown share reached the interface (Van Elshocht et al., Journal of Vacuum Science and Technology B 27, 209, 2009).", "limits": "There is no silicon channel, gate metal or fixed charge, and the layer was put at the interface by hand. The potentials have no explicit long-range electrostatics. PET-MAD's energies favour large dipoles more than r²SCAN's do, so it probably exaggerates differences between layers. The slab's free faces can set its gap. The melt's height is fixed by an assumed volume for each oxide, which the added thickness mostly repeats.", "note": "This is one small glass. Its step scatters from glass to glass by 0.6 to 1.2 V, depending on the layer, so only the mean of many is a prediction. A state's shares are as our DFT code divides it among the atoms, and another division would give other shares.", "caution": "Some of these results are doubtful; see the notes after them.", "zero_of_the_shifts": "The blank only adds HfO₂ to HfO₂, which should shift nothing, yet its vacuum step lies 0.21 ± 0.05 V from that of the stack with no layer, for an unknown cause. So the zero of these shifts is unsure by about that much, and those from the blank were mostly more negative than the measured ones. This layer's mean shift is negative from the blank and positive from the stack with no layer, so the calculation doesn't show which way it moves a threshold.", "threshold_shift_of_all_cells_V": {"mean": -0.096, "standard_error": 0.072, "cells": 127, "mean_from_the_stack_with_no_layer": 0.116}, "r2SCAN": {"vacuum_step_hafnia_less_silica_eV": -2.785, "slab_gap_eV": 3.317, "highest_filled_state_shares": {"O": 0.95, "Si": 0.03, "Hf": 0.0, "Dy": 0.02}, "lowest_empty_state_shares": {"O": 0.42, "Si": 0.0, "Hf": 0.53, "Dy": 0.05}, "threshold_shift_V": 0.891, "largest_force_left_eV_per_angstrom": 0.063, "dopants": {"Dy": {"effective_coordination_number": 5.0, "oxygen_bond_angstrom": 2.248, "share_of_its_oxygens_on_Si": 0.47, "share_of_its_oxygens_on_Hf": 0.65}}, "Si_O_Si_bridges": 42, "oxygens_on_one_Si": 12, "O_O_bonds": 0}, "structure_from_the_learned_potentials": {"cell_angstrom": [10.5, 10.5, 28.0], "elements": "O O O Si O Si O Si O O O Si Si O Si O Si O O Si O O O Si Si O O O Si Si O Si O Si O Si O Si O Si O O Si O Si O O O O Si O O O O O O O O O O Si O Si O Si O O O O O Si O O O O O Hf O Hf Hf Hf Hf O O O O Hf O O Hf O O Hf O O Hf O O Hf O O O Hf O O O O Hf O Hf Hf O O O Hf O Hf O Hf O Hf O O Hf O O O O O O O O O O Hf Hf O Hf O Hf O O Hf O O O Dy Dy O O O Dy O Dy", "tags": "0001011001011100000101101101110001101010100110110100101011000011010100011111211122112121222222122211211121212212221112121112222121121121221221121111111111", "positions_angstrom": [[5.747, 2.725, 7.73], [1.735, 3.892, 5.761], [0.318, 4.396, 7.908], [6.47, 2.876, 9.158], [6.294, 5.914, 7.59], [5.121, 3.406, 11.942], [1.848, 3.922, 9.944], [0.259, 4.372, 6.28], [9.318, 0.576, 5.5], [9.337, 7.47, 12.714], [5.131, 6.697, 5.494], [8.265, 1.169, 10.689], [0.677, 4.902, 9.367], [10.356, 9.955, 12.797], [8.843, 1.992, 6.16], [10.344, 5.91, 5.877], [7.461, 5.685, 8.692], [9.013, 8.357, 6.139], [1.593, 8.544, 7.864], [6.109, 9.543, 11.489], [6.5, 4.325, 5.539], [5.611, 9.076, 9.985], [8.639, 2.524, 11.55], [5.953, 2.95, 6.141], [1.533, 7.987, 9.446], [7.272, 6.424, 10.073], [3.918, 0.04, 8.726], [9.95, 4.658, 10.449], [9.726, 3.704, 11.745], [4.261, 8.96, 9.103], [9.634, 3.344, 5.67], [9.035, 6.769, 6.341], [1.346, 0.962, 8.532], [2.12, 3.925, 11.532], [5.509, 2.214, 12.997], [6.416, 5.857, 5.96], [0.533, 8.452, 10.688], [2.049, 9.017, 6.381], [7.283, 1.524, 9.465], [10.226, 0.905, 8.563], [4.867, 10.389, 12.12], [4.352, 7.884, 7.833], [3.193, 3.701, 6.489], [1.19, 6.417, 9.289], [0.102, 8.41, 12.277], [0.735, 9.336, 5.524], [3.022, 8.35, 9.993], [5.732, 4.79, 12.382], [9.304, 1.963, 7.729], [4.609, 0.898, 13.359], [8.743, 6.346, 7.914], [9.842, 10.011, 7.836], [3.482, 3.281, 11.979], [4.4, 3.028, 5.576], [6.422, 8.311, 12.429], [3.531, 5.275, 6.97], [5.441, 3.076, 10.374], [2.14, 5.477, 11.99], [7.236, 1.981, 5.825], [2.794, 10.474, 6.488], [9.833, 9.723, 6.236], [7.792, 6.409, 5.386], [10.042, 0.048, 14.266], [5.737, 0.386, 17.982], [3.943, 6.858, 6.596], [9.731, 0.802, 10.089], [7.516, 4.09, 9.009], [0.772, 3.22, 12.264], [2.828, 7.73, 5.783], [3.059, 2.506, 7.611], [2.815, 0.906, 7.841], [7.489, 10.493, 11.474], [0.673, 10.221, 15.43], [8.288, 0.207, 17.422], [0.458, 0.199, 18.078], [3.616, 2.408, 16.641], [0.524, 5.675, 22.184], [0.109, 7.597, 16.618], [7.625, 7.218, 18.458], [0.518, 6.799, 18.446], [2.275, 8.339, 21.079], [7.523, 5.676, 22.184], [9.383, 8.328, 18.907], [9.823, 1.655, 14.259], [7.524, 6.928, 20.6], [9.164, 5.774, 18.536], [9.273, 8.339, 21.082], [5.729, 2.834, 19.002], [7.522, 4.204, 20.796], [5.77, 3.088, 21.086], [0.522, 9.454, 20.796], [9.272, 4.528, 22.611], [7.525, 0.423, 22.19], [7.521, 1.677, 20.608], [1.43, 5.166, 17.95], [0.523, 0.422, 22.19], [5.778, 9.776, 22.611], [2.273, 4.525, 22.613], [9.813, 9.472, 17.012], [2.336, 2.749, 18.895], [7.526, 9.456, 20.792], [4.903, 8.264, 16.518], [8.286, 4.371, 17.315], [9.174, 2.882, 18.816], [5.768, 1.72, 22.562], [4.178, 6.792, 14.129], [2.271, 6.968, 22.551], [0.509, 2.059, 18.383], [5.773, 6.97, 22.554], [4.022, 5.675, 22.182], [4.155, 1.695, 18.429], [4.02, 4.202, 20.794], [9.271, 9.774, 22.614], [9.275, 1.718, 22.562], [2.51, 4.14, 16.689], [1.651, 4.741, 14.843], [2.387, 6.309, 13.689], [2.27, 1.715, 22.564], [10.437, 3.513, 14.574], [5.77, 4.53, 22.608], [7.33, 1.589, 18.461], [9.378, 4.776, 15.734], [0.822, 2.713, 16.437], [2.271, 3.085, 21.088], [0.523, 6.927, 20.598], [4.023, 6.928, 20.598], [2.276, 9.773, 22.609], [9.32, 4.492, 13.111], [9.276, 6.968, 22.556], [7.077, 6.44, 14.573], [2.269, 7.988, 18.843], [0.523, 1.675, 20.606], [5.869, 8.195, 18.999], [4.066, 5.266, 16.451], [9.271, 3.087, 21.087], [4.046, 8.714, 18.269], [4.02, 1.676, 20.606], [5.776, 8.339, 21.079], [7.362, 2.72, 16.861], [4.025, 0.422, 22.189], [4.028, 9.455, 20.795], [7.898, 8.151, 16.708], [5.396, 6.489, 15.642], [0.523, 4.202, 20.796], [3.251, 10.444, 17.786], [6.806, 5.718, 17.322], [2.73, 0.605, 15.602], [7.181, 6.38, 12.168], [3.035, 1.172, 13.642], [1.282, 7.862, 13.31], [5.06, 0.254, 14.821], [9.043, 7.095, 14.906], [8.828, 9.662, 14.973], [6.64, 9.933, 16.045]]}, "structure_after_r2SCAN": {"cell_angstrom": [10.5, 10.5, 28.0], "elements": "O O O Si O Si O Si O O O Si Si O Si O Si O O Si O O O Si Si O O O Si Si O Si O Si O Si O Si O Si O O Si O Si O O O O Si O O O O O O O O O O Si O Si O Si O O O O O Si O O O O O Hf O Hf Hf Hf Hf O O O O Hf O O Hf O O Hf O O Hf O O Hf O O O Hf O O O O Hf O Hf Hf O O O Hf O Hf O Hf O Hf O O Hf O O O O O O O O O O Hf Hf O Hf O Hf O O Hf O O O Dy Dy O O O Dy O Dy", "tags": "0001011001011100000101101101110001101010100110110100101011000011010100011111211122112121222222122211211121212212221112121112222121121121221221121111111111", "positions_angstrom": [[5.747, 2.725, 7.73], [1.735, 3.892, 5.761], [0.318, 4.396, 7.908], [6.435, 2.922, 9.165], [6.294, 5.914, 7.59], [5.141, 3.559, 11.932], [1.874, 3.967, 9.923], [0.259, 4.372, 6.28], [9.318, 0.576, 5.5], [9.268, 7.732, 12.547], [5.131, 6.697, 5.494], [8.272, 1.219, 10.699], [0.699, 4.939, 9.334], [10.488, 10.16, 12.625], [8.843, 1.992, 6.16], [10.344, 5.91, 5.877], [7.461, 5.685, 8.692], [9.013, 8.357, 6.139], [1.593, 8.544, 7.864], [6.149, 9.586, 11.423], [6.5, 4.325, 5.539], [5.668, 9.101, 9.926], [8.69, 2.58, 11.543], [5.953, 2.95, 6.141], [1.583, 8.006, 9.417], [7.253, 6.438, 10.058], [3.918, 0.04, 8.726], [9.959, 4.718, 10.397], [9.731, 3.802, 11.705], [4.292, 8.969, 9.084], [9.634, 3.344, 5.67], [9.035, 6.769, 6.341], [1.346, 0.962, 8.532], [2.183, 4.083, 11.491], [5.595, 2.325, 12.9], [6.416, 5.857, 5.96], [0.57, 8.546, 10.6], [2.049, 9.017, 6.381], [7.215, 1.57, 9.544], [10.226, 0.905, 8.563], [4.925, 10.499, 11.989], [4.352, 7.884, 7.833], [3.193, 3.701, 6.489], [1.222, 6.443, 9.276], [0.087, 8.585, 12.15], [0.735, 9.336, 5.524], [3.067, 8.348, 9.993], [5.714, 4.939, 12.445], [9.304, 1.963, 7.729], [4.708, 0.996, 13.235], [8.743, 6.346, 7.914], [9.842, 10.011, 7.836], [3.504, 3.426, 12.025], [4.4, 3.028, 5.576], [6.379, 8.363, 12.396], [3.531, 5.275, 6.97], [5.408, 3.263, 10.352], [2.251, 5.66, 11.853], [7.236, 1.981, 5.825], [2.794, 10.474, 6.488], [9.833, 9.723, 6.236], [7.792, 6.409, 5.386], [10.233, 0.298, 14.086], [6.048, 0.783, 17.678], [3.943, 6.858, 6.596], [9.718, 0.834, 10.08], [7.516, 4.09, 9.009], [0.82, 3.435, 12.262], [2.828, 7.73, 5.783], [3.059, 2.506, 7.611], [2.815, 0.906, 7.841], [7.551, 10.504, 11.48], [0.884, 10.459, 15.216], [8.572, 0.494, 17.269], [0.809, 0.495, 17.82], [3.79, 2.592, 16.435], [0.816, 6.018, 21.978], [0.373, 7.887, 16.434], [7.898, 7.524, 18.273], [0.789, 7.092, 18.244], [2.567, 8.682, 20.873], [7.814, 6.019, 21.978], [9.67, 8.655, 18.716], [9.995, 1.896, 14.124], [7.816, 7.271, 20.394], [9.451, 6.092, 18.376], [9.565, 8.682, 20.876], [6.013, 3.156, 18.794], [7.813, 4.547, 20.59], [6.062, 3.431, 20.88], [0.814, 9.797, 20.59], [9.563, 4.871, 22.405], [7.816, 0.766, 21.984], [7.813, 2.02, 20.402], [1.73, 5.488, 17.729], [0.815, 0.765, 21.984], [6.069, 10.119, 22.405], [2.565, 4.868, 22.407], [10.073, 9.758, 16.821], [2.609, 3.072, 18.68], [7.818, 9.8, 20.586], [5.155, 8.48, 16.385], [8.568, 4.715, 17.139], [9.464, 3.213, 18.634], [6.06, 2.063, 22.356], [4.222, 7.127, 14.067], [2.563, 7.311, 22.345], [0.781, 2.34, 18.202], [6.065, 7.314, 22.347], [4.314, 6.018, 21.976], [4.449, 1.99, 18.22], [4.311, 4.545, 20.587], [9.563, 10.117, 22.408], [9.566, 2.061, 22.356], [2.742, 4.371, 16.489], [1.87, 4.954, 14.656], [2.488, 6.542, 13.529], [2.562, 2.058, 22.358], [10.61, 3.756, 14.436], [6.062, 4.873, 22.402], [7.63, 1.931, 18.23], [9.643, 5.146, 15.567], [0.998, 3.014, 16.275], [2.563, 3.428, 20.882], [0.814, 7.27, 20.392], [4.315, 7.271, 20.392], [2.567, 10.116, 22.403], [9.315, 4.648, 13.026], [9.567, 7.312, 22.35], [7.273, 6.622, 14.499], [2.515, 8.265, 18.664], [0.814, 2.018, 20.4], [6.189, 8.571, 18.813], [4.368, 5.399, 16.308], [9.563, 3.43, 20.881], [4.32, 8.918, 18.132], [4.312, 2.019, 20.4], [6.068, 8.682, 20.873], [7.711, 3.045, 16.635], [4.317, 0.766, 21.983], [4.319, 9.798, 20.589], [8.172, 8.43, 16.526], [5.552, 6.713, 15.448], [0.815, 4.545, 20.59], [3.599, 10.677, 17.721], [7.059, 6.016, 17.226], [2.943, 0.737, 15.528], [7.245, 6.469, 12.139], [3.142, 1.256, 13.542], [1.142, 7.934, 13.281], [5.192, 0.365, 14.688], [9.262, 7.356, 14.742], [9.028, 9.933, 14.818], [6.886, 10.186, 15.875]]}, "notes_on_the_results": {"known_limit": "Where our DFT code holds a lanthanide's 4f shell in the core, it uses pslibrary's PAW files with an added f projector. That projector was set by agreement with VASP, so a repeat in VASP isn't wholly independent. "}, "run_times": ["melt and quench of 2 cells with the learned potential PET-MAD, 64 runs (154 atoms): 2,453 to 8,651 s each on 4 vCPUs (AMD EPYC, Intel Xeon).", "r²SCAN relaxation in our DFT code, 128 runs (154 atoms): 119 to 1,497 s each on 16 vCPUs (AMD EPYC, Intel Xeon).", "HSE06 single point in our DFT code, 4 runs (154 atoms): 420 to 805 s each on 16 vCPUs (AMD EPYC, Intel Xeon)."]}